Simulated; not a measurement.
{"formula": "Mn(C7H4O2N3)2·2H2O", "space_group": "P2_1/c", "property": "a calculation that gave no result", "of": {"calculation": "magnetocrystalline anisotropy", "settings": {"functional": "r2SCAN", "self-consistent": false}}, "method": {"name": "magnetocrystalline anisotropy, for the crystal as relaxed in r²SCAN+rVV10", "program": "dft"}, "notes": ["The remaining notes are on the crystal's structure and ground state.", "Without a U, the gap in r²SCAN+rVV10 of a compound with moments on an open d shell can be several times too narrow.", "r²SCAN+rVV10 can choose the wrong magnetic order, or give one to a crystal that really has none."], "caution": "The crystal's structure or ground state is in some doubt; see the notes after the results.", "structure": {"cell": {"a": 13.006, "b": 5.242, "c": 10.594, "beta": 100.05}, "sites": [["Mn", "2a", 0, 0, 0], ["C", "4e", 0.1913, 0.2406, 0.9437], ["C", "4e", 0.1992, 0.7003, 0.1592], ["C", "4e", 0.231, 0.0424, 0.036], ["C", "4e", 0.3057, 0.6602, 0.2021], ["C", "4e", 0.3385, 0.0201, 0.0777], ["C", "4e", 0.3764, 0.6771, 0.6614], ["C", "4e", 0.4073, 0.2096, 0.0365], ["O", "4e", -0.0048, 0.2269, 0.6554], ["O", "4e", 0.0904, 0.2598, 0.9045], ["O", "4e", 0.498, 0.7258, 0.4185], ["N", "4e", 0.1621, 0.6147, 0.5781], ["N", "4e", 0.255, 0.1026, 0.3998], ["N", "4e", 0.3593, 0.1257, 0.4463], ["H", "4e", 0.0343, 0.2236, 0.7434], ["H", "4e", 0.0419, 0.5636, 0.8629], ["H", "4e", 0.1416, 0.5787, 0.1917], ["H", "4e", 0.3315, 0.5059, 0.268], ["H", "4e", 0.4049, -0.0209, 0.4224], ["H", "4e", 0.4596, 0.6976, 0.6939]], "relaxed_in": "r²SCAN+rVV10", "starting_structure": "a measured one from the Crystallography Open Database"}, "ground_state": {"method": "r²SCAN+rVV10", "program": "dft", "energy_above_hull_meV_per_atom": 207, "magnetic_order": "ferromagnetic", "kind_of_order_is_decided_in_this_method": false}, "notes_on_the_results": {"notes": ["The anisotropy is not settled, since second variation comes out unstable, and self-consistent runs alone aren't made for an order of so low a symmetry. The finest k-mesh has 18 points, with a smearing of 0.05 eV. An unstable response may be the method's fault, or the calculated collinear order may be no minimum.", "The remaining notes are on the crystal's structure and ground state.", "The magnetic order is undecided, since the lowest states are too close to rank with confidence."]}, "run_times": {"this_calculation": ["r²SCAN single point with force-theorem magnetic anisotropy, stopped by an error, 3 runs (78 atoms, 18 k-points, spin-polarised): 3.2 to 4.2 min each on 16 vCPUs (Intel Xeon), summing to 11 min.", "r²SCAN single point (78 atoms, 18 k-points, spin-polarised): 78 s on 16 vCPUs (Intel Xeon).", "pymatgen, Ewald sums of magnetic dipoles: 1 s on 4 vCPUs (AMD EPYC).", "Together these used 3.3 vCPU-hours."]}}